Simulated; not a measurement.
{"material": "La(001) on TaB(111) (CrB structure)", "family": "metal films on borides", "design": {"metal": "La(001)", "substrate": "TaB(111)"}, "interface": "La(001) on TaB(111) (CrB structure)", "metal_structure": "fcc", "model": "A clean film on a clean face, at 0 K. It is strained to a common cell with at least six of its atoms to a layer, and never to a smaller one or a multiple of that, even where the two lattices match, so it usually meets the face at many different sites. The work of adhesion is the work to part them, or twice the metal's surface energy if that is less. The contact angle follows from it by the Young–Dupré equation.", "method": "r²SCAN+rVV10 with PAW at 450 eV, in the DFT code. The learned potential PET-MAD searched for the face's reconstruction and the film's placing, and DFT relaxed the lowest that it found, with the ceramic's lower half held and the film's outer layers rigid. There is no dipole correction. Each material's crystal and surface energy, and an insulator's band edges, were calculated once beforehand, and aren't among this design's timed runs.", "check_against_measurements": {"summary": "The work of adhesion was compared with published wetting, mostly read at second hand (Samsonov 1973, Passerone 2006 and 2007, and others). Nearly all is of liquid drops, whose works were divided by 0.78, the median ratio of the liquids' measured tensions to the calculated surface energies. On 18 pairs, changes were 1.21 J/m² off, against 1.36 for predicting none. All 18 were calculated to wet fully, though 13 were measured at over 90°, perhaps on oxidised faces. Each value is then twice the metal's surface energy, whatever the substrate. With one disputed pair, Cu on TiB₂, the method is no better than predicting no change. The height is unchecked. Those pairs are all on TiB₂, ZrB₂ and HfB₂, so the other borides are unchecked, as are films of Sb, Bi and compounds.", "properties": {"work of adhesion": {"bar": "missed, with an error in a change of 1.21 J/m² where at most 0.45 was allowed, and 55% of signs right where 80% were needed", "least_change_taken_as_resolved": "1.3 J/m²"}}}, "caution": "Some of these results are doubtful; see the notes after them.", "work_of_adhesion_J_per_m2": 1.68, "work_to_part_J_per_m2": 3.02, "work_to_part_before_sides_relax_J_per_m2": 3.32, "work_to_part_by_PET_MAD_J_per_m2": 2.73, "given_back_as_sides_relax_J_per_m2": {"film": 0.2, "ceramic": 0.1}, "contact_angle_degrees": 0, "metal_surface_energy_J_per_m2": 0.84, "ceramic_surface_energy_mean_of_both_faces_J_per_m2": 3.65, "first_layer_above_highest_ceramic_atom_angstrom": 2.29, "first_layer_to_nearest_ceramic_atom": {"La–B": {"least_angstrom": 2.55, "mean_angstrom": 2.72, "film_atoms": 6, "film_atoms_near_the_least": 6, "near_means_within_angstrom": 0.35}, "La–Ta": {"least_angstrom": 3.01, "mean_angstrom": 3.26, "film_atoms": 6, "film_atoms_near_the_least": 5, "near_means_within_angstrom": 0.35}}, "in_the_top_angstrom_of_a_cell_of_the_bare_face": "2 B and 2 Ta", "area_angstrom2": 81.4, "film_principal_strains": [0.0129, -0.0211], "angle_as_laid_between_film_shortest_in_plane_bond_and_face_shortest_repeat_degrees": 38.1, "k_mesh": [4, 2, 1], "crystals": ["TaB is indexed in Cmcm, with a = 3.272 Å, b = 8.666 Å, c = 3.150 Å, as DFT relaxed it. It started from the Crystallography Open Database's entry 2310099, which PET-MAD relaxed first."], "structure_relaxed_by_PET_MAD": {"cell_angstrom": [[-5.788, -4.393, 0.0], [6.952, -8.785, 0.0], [0.0, 0.0, 28.852]], "elements": ["B", "B", "B", "B", "Ta", "Ta", "Ta", "Ta", "Ta", "Ta", "Ta", "Ta", "B", "B", "B", "B", "B", "B", "B", "B", "Ta", "Ta", "Ta", "Ta", "Ta", "Ta", "Ta", "Ta", "B", "B", "B", "B", "B", "B", "B", "B", "Ta", "Ta", "Ta", "Ta", "Ta", "Ta", "Ta", "Ta", "B", "B", "B", "B", "B", "B", "B", "B", "Ta", "Ta", "Ta", "Ta", "Ta", "Ta", "Ta", "Ta", "B", "B", "B", "B", "La", "La", "La", "La", "La", "La", "La", "La", "La", "La", "La", "La", "La", "La", "La", "La", "La", "La", "La", "La", "La", "La", "La", "La"], "positions_angstrom": [[-1.093, -4.854, 5.5], [0.063, -0.462, 5.5], [2.383, -9.247, 5.5], [3.539, -4.854, 5.5], [2.335, -6.908, 5.654], [-2.296, -6.908, 5.654], [-1.14, -2.515, 5.654], [1.18, -11.3, 5.654], [0.038, -8.632, 6.122], [1.194, -4.24, 6.122], [-3.438, -4.24, 6.122], [4.67, -8.632, 6.122], [-0.056, -6.254, 6.036], [1.1, -1.862, 6.036], [3.42, -10.647, 6.036], [4.576, -6.254, 6.036], [-1.07, -7.149, 7.627], [0.086, -2.756, 7.627], [2.406, -11.541, 7.627], [3.562, -7.149, 7.627], [-1.175, -4.769, 7.821], [-0.019, -0.377, 7.821], [2.301, -9.162, 7.821], [3.457, -4.769, 7.821], [1.18, -6.524, 8.265], [-3.451, -6.524, 8.265], [-2.296, -2.131, 8.265], [0.024, -10.916, 8.265], [-0.09, -8.538, 8.452], [1.066, -4.145, 8.452], [-3.566, -4.145, 8.452], [4.542, -8.538, 8.452], [0.094, -5.031, 9.839], [-4.541, -5.027, 9.853], [3.565, -9.423, 9.879], [-1.062, -9.426, 9.847], [-1.168, -7.05, 10.015], [-0.015, -2.652, 10.019], [2.306, -11.437, 10.039], [3.458, -7.05, 10.036], [1.185, -8.798, 10.477], [2.343, -4.412, 10.418], [-2.288, -4.401, 10.421], [5.813, -8.792, 10.467], [1.081, -6.429, 10.654], [-3.558, -6.423, 10.633], [-2.405, -2.021, 10.662], [-0.081, -10.81, 10.662], [0.077, -7.3, 12.106], [1.254, -2.93, 12.102], [-3.362, -2.932, 12.123], [4.726, -7.287, 12.102], [-0.017, -4.938, 12.176], [-4.649, -4.959, 12.215], [3.471, -9.344, 12.282], [-1.189, -9.323, 12.195], [2.289, -6.683, 12.665], [-2.313, -6.668, 12.581], [-1.117, -2.308, 12.619], [1.198, -11.103, 12.652], [1.082, -8.683, 12.816], [2.294, -4.313, 12.666], [-2.323, -4.322, 12.672], [5.738, -8.666, 12.774], [6.507, -15.742, 14.91], [3.826, -12.306, 14.989], [8.816, -17.966, 15.46], [2.682, -16.672, 14.952], [0.422, -13.72, 15.35], [5.71, -19.941, 14.927], [5.763, -17.134, 17.903], [3.129, -14.542, 18.017], [1.324, -11.201, 17.902], [8.944, -15.593, 17.841], [6.447, -12.852, 17.96], [4.636, -9.549, 18.04], [6.217, -14.956, 20.737], [3.9, -12.028, 20.737], [8.535, -17.885, 20.737], [3.324, -17.152, 20.737], [1.006, -14.224, 20.737], [5.641, -20.081, 20.737], [5.929, -17.518, 23.352], [3.612, -14.59, 23.352], [1.295, -11.662, 23.352], [8.823, -15.322, 23.352], [6.506, -12.394, 23.352], [4.188, -9.465, 23.352]]}, "structure_relaxed_by_DFT": {"cell_angstrom": [[-5.788, -4.393, 0.0], [6.952, -8.785, 0.0], [0.0, 0.0, 28.852]], "elements": ["B", "B", "B", "B", "Ta", "Ta", "Ta", "Ta", "Ta", "Ta", "Ta", "Ta", "B", "B", "B", "B", "B", "B", "B", "B", "Ta", "Ta", "Ta", "Ta", "Ta", "Ta", "Ta", "Ta", "B", "B", "B", "B", "B", "B", "B", "B", "Ta", "Ta", "Ta", "Ta", "Ta", "Ta", "Ta", "Ta", "B", "B", "B", "B", "B", "B", "B", "B", "Ta", "Ta", "Ta", "Ta", "Ta", "Ta", "Ta", "Ta", "B", "B", "B", "B", "La", "La", "La", "La", "La", "La", "La", "La", "La", "La", "La", "La", "La", "La", "La", "La", "La", "La", "La", "La", "La", "La", "La", "La"], "positions_angstrom": [[-1.093, -4.854, 5.5], [0.063, -0.462, 5.5], [2.383, -9.247, 5.5], [3.539, -4.854, 5.5], [2.335, -6.908, 5.654], [-2.296, -6.908, 5.654], [-1.14, -2.515, 5.654], [1.18, -11.3, 5.654], [0.038, -8.632, 6.122], [1.194, -4.24, 6.122], [-3.438, -4.24, 6.122], [4.67, -8.632, 6.122], [-0.056, -6.254, 6.036], [1.1, -1.862, 6.036], [3.42, -10.647, 6.036], [4.576, -6.254, 6.036], [-1.07, -7.149, 7.627], [0.086, -2.756, 7.627], [2.406, -11.541, 7.627], [3.562, -7.149, 7.627], [-1.175, -4.769, 7.821], [-0.019, -0.377, 7.821], [2.301, -9.162, 7.821], [3.457, -4.769, 7.821], [1.18, -6.524, 8.265], [-3.451, -6.524, 8.265], [-2.296, -2.131, 8.265], [0.024, -10.916, 8.265], [-0.09, -8.538, 8.452], [1.066, -4.145, 8.452], [-3.566, -4.145, 8.452], [4.542, -8.538, 8.452], [0.087, -5.033, 9.83], [-4.547, -5.029, 9.841], [3.56, -9.423, 9.87], [-1.068, -9.428, 9.844], [-1.185, -7.049, 10.018], [-0.029, -2.65, 10.023], [2.291, -11.434, 10.04], [3.443, -7.047, 10.038], [1.172, -8.79, 10.476], [2.329, -4.403, 10.425], [-2.299, -4.39, 10.421], [5.806, -8.783, 10.465], [1.064, -6.42, 10.643], [-3.568, -6.414, 10.624], [-2.414, -2.017, 10.662], [-0.094, -10.806, 10.664], [0.064, -7.298, 12.114], [1.227, -2.939, 12.138], [-3.372, -2.935, 12.136], [4.718, -7.288, 12.131], [-0.03, -4.939, 12.169], [-4.648, -4.947, 12.195], [3.466, -9.334, 12.273], [-1.19, -9.324, 12.213], [2.293, -6.675, 12.64], [-2.335, -6.665, 12.575], [-1.12, -2.296, 12.628], [1.192, -11.081, 12.659], [1.064, -8.667, 12.808], [2.278, -4.323, 12.672], [-2.332, -4.339, 12.681], [5.739, -8.675, 12.781], [6.551, -15.647, 14.877], [3.813, -12.232, 14.983], [8.92, -17.822, 15.376], [2.807, -16.724, 15.022], [0.434, -13.761, 15.337], [5.684, -19.98, 14.972], [5.942, -17.369, 18.067], [3.676, -14.458, 18.109], [1.298, -11.471, 18.055], [8.837, -15.183, 17.997], [6.605, -12.285, 18.121], [4.301, -9.41, 18.126], [6.226, -14.869, 20.532], [3.909, -11.94, 20.532], [8.544, -17.797, 20.532], [3.333, -17.065, 20.532], [1.016, -14.137, 20.532], [5.65, -19.994, 20.532], [5.938, -17.431, 23.148], [3.621, -14.503, 23.148], [1.304, -11.574, 23.148], [8.832, -15.235, 23.148], [6.515, -12.306, 23.148], [4.198, -9.378, 23.148]]}, "work_of_adhesion_is_capped": "The calculated work to part is larger than the metal's own work of cohesion, so the work of adhesion is the latter. The work to part is the interface's, and a margin of under about 0.1 J/m² doesn't settle which would break first.", "notes_on_the_results": {"warnings": ["The first layer's atoms have moved sideways against one another by 0.5 Å in rms, so that layer has turned or rearranged under the rest of the film, and the results are for that structure. In PET-MAD this placing takes 2.73 J/m² to part, against a median of 2.72 for all 16."]}, "run_times": ["search of a film's placings with PET-MAD (88 atoms): 50 s on 16 vCPUs (AMD EPYC).", "r²SCAN+rVV10 relaxation of a slab, 5 runs (24 to 88 atoms): 40 to 423 s each on 16 vCPUs (AMD EPYC, Intel Xeon)."]}